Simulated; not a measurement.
{"formula": "PtGaSi", "space_group": "P4/nmm", "property": "relaxed structure and formation energy", "method": {"name": "r²SCAN", "program": "dft", "known_error": "On alloys and other crystals with few anions or none in our tests, it missed measured formation enthalpies by 0.05 eV per atom and volumes by 1.5% on average. Its competing phases and elements may have used any of our builds. Put on one zero, their energies agreed within 0.13 meV per atom in nine of ten, but about one magnetic run in fifty ended in another state."}, "notes": ["A learned potential took the relaxation's first steps, and DFT finished it. No distortion of lower symmetry was looked for, except any that an order of spins or orbitals brings, so the crystal may be unstable against one.", "The values with spin–orbit coupling rest on a further run, with no atom moved. All the others leave it out.", "The hull is built from a list of measured and predicted phases of these elements, in the same method. Most of those were relaxed by a learned potential and then loosely by DFT, which in a few left the potential's cell as it was.", "In our tests the cohesive energies of 22 transition metals missed by 0.4 eV per atom on average, and a compound carries its elements' errors in proportion.", "The states at the Fermi level are averaged over about 0.1 eV.", "The formation energy is relative to fcc Pt, α-Ga and diamond Si.", "Our list of phases has no other structure of this formula, so none was compared."], "values": {"formation_energy_eV_per_atom": -0.57, "energy_above_hull_meV_per_atom": 0, "cohesive_energy_eV_per_atom": 4.97, "band_gap_eV": 0.0, "states_at_fermi_level_per_eV_per_atom": 0.33, "unenhanced_sommerfeld_coefficient_mJ_per_K2_per_mol_of_atoms": 0.77, "density_g_per_cm3": 9.75, "volume_Å3_per_atom": 16.63, "magnetic_order": "none", "formation_energy_with_spin_orbit_eV_per_atom": -0.568, "band_gap_with_spin_orbit_eV": 0.0, "states_at_fermi_level_with_spin_orbit_per_eV_per_atom": 0.3, "dimensions_of_bonding": 3, "is_polar": false, "nearest_neighbours_Å": {"Pt–Si": 2.44, "Pt–Ga": 2.63}, "neighbours": {"Pt": "4 Si at 2.44 Å and 4 Ga at 2.63 Å", "Ga": "4 Pt at 2.63 Å, 4 Ga at 2.90 Å and 2 Si at 2.96 Å", "Si": "4 Pt at 2.44 Å, 4 Si at 2.90 Å and 2 Ga at 2.96 Å"}, "shortest_distances_of_other_pairs_Å": {"Pt–Pt": 3.93}, "lowest_mixture_of_other_formulas": [{"formula": "Pt3Ga2Si4", "space_group": "P-3m1", "share_of_atoms": 0.75, "formation_energy_eV_per_atom": -0.542, "structure_is_from": "our own calculations"}, {"formula": "PtGa2", "space_group": "Fm-3m", "share_of_atoms": 0.25, "formation_energy_eV_per_atom": -0.63, "structure_is_from": "the Materials Project"}], "energy_above_that_mixture_meV_per_atom": -5}, "structure": {"origin_choice": 2, "cell": {"a": 4.106, "c": 5.917}, "sites": [["Pt", "2c", 0.25, 0.25, 0.2768], ["Ga", "2a", 0.75, 0.25, 0], ["Si", "2b", 0.75, 0.25, 0.5]], "relaxed_in": "r²SCAN", "before_relaxation": {"source": "a calculated one from the Open Quantum Materials Database", "space_group": "P4/nmm", "origin_choice": 2, "cell": {"a": 4.175, "c": 5.902}, "sites": [["Pt", "2c", 0.25, 0.25, 0.2772], ["Ga", "2a", 0.75, 0.25, 0], ["Si", "2b", 0.75, 0.25, 0.5]]}}, "notes_on_the_results": {"notes": ["The relaxed crystal is itself among the listed phases, one from OQMD.", "No lower state came from starting with parallel spins."]}, "run_times": {"relaxation_and_ground_state": ["The learned potential PET-MAD, first guess at the structure, which DFT may not use (6 atoms): 14 s on 4 vCPUs (AMD EPYC).", "r²SCAN single point, 5 runs (6 atoms): from 6 s (96 k-points, spin-polarised) to 12 s (864 k-points) on 4 vCPUs (AMD EPYC), summing to 42 s.", "r²SCAN relaxation (6 atoms, 392 k-points, 6 steps): 12 s on 4 vCPUs (AMD EPYC).", "r²SCAN relaxation (6 atoms, 864 k-points, 6 steps): 11 s on 16 vCPUs (AMD EPYC).", "r²SCAN single point with band energies (6 atoms, 490 k-points, bands at 209 k-points): 12 s on 4 vCPUs (AMD EPYC).", "r²SCAN single point with density of states (6 atoms, 245 k-points, 1,960-point k-mesh for the density of states): 10 s on 4 vCPUs (AMD EPYC).", "r²SCAN+SOC single point with density of states (6 atoms, 245 k-points, 1,960-point k-mesh for the density of states): 14 s on 16 vCPUs (AMD EPYC).", "Together these used 13 vCPU-minutes."]}}